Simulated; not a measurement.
{"formula": "Fe6Co", "space_group": "C2/m", "property": "plasma frequency and Fermi velocity", "method": {"name": "r²SCAN", "program": "The DFT code and BoltzTraP2 26.3.1", "known_error": "In our tests on 28 metals, its plasma frequencies missed the measured ones by 13% in the median and were mostly too high, most of all in the magnets Fe and FeSn, at 1.7 and 2.6 times the measured."}, "notes": ["BoltzTraP2 interpolated the bands from 14925 irreducible k-points. The sums over the Fermi surface are at 300 K, without spin–orbit coupling. The plasma frequency is Drude's, unscreened. All electrons are taken to have one mean free path λ, which isn't calculated. Correlations that make electrons heavier are left out.", "These are the figures of the magnetic order that is given, and can change much with that order.", "The remaining notes are on the crystal's structure and ground state.", "r²SCAN puts the magnetic metals Cr, Fe and Co too low in energy beside many of their compounds, so one that has been made can seem unstable, most of all where that element is among its competing phases.", "r²SCAN can give a metal moments that are too large, or that the real one lacks, and can choose the wrong order."], "values": {"plasma_frequency_eV": 6.2, "rms_fermi_velocity_1e5_m_per_s": 5.51, "resistivity_times_mean_free_path_1e-16_ohm_m2": 9.22, "lowest_plasma_frequency_eV": 5.96, "highest_plasma_frequency_eV": 6.39, "resistivity_times_mean_free_path_along_best_axis_1e-16_ohm_m2": 7.78, "resistivity_times_mean_free_path_along_worst_axis_1e-16_ohm_m2": 11.2, "spin_polarisation_of_current_percent": 61}, "structure": {"cell": {"a": 9.049, "b": 2.841, "c": 6.37, "beta": 97.97}, "sites": [["Fe", "4i", 0.1433, 0, 0.4308], ["Fe", "4i", 0.2898, 0, 0.8591], ["Fe", "4i", 0.429, 0, 0.282], ["Co", "2a", 0, 0, 0]], "relaxed_in": "r²SCAN", "starting_structure": "a calculated one from the Alexandria database"}, "ground_state": {"method": "r²SCAN", "program": "dft", "energy_above_hull_meV_per_atom": 1, "magnetic_order": "ferromagnetic"}, "notes_on_the_results": {"notes": ["The plasma frequency is 6.39 eV along b, 6.26 at 19° from c and 5.96 at 19° from the normal to the bc plane, with a root mean square of 6.20.", "The resistivity times λ is 7.78 × 10⁻¹⁶ Ω m² along b, 9.30 at 21° from c and 11.2 at 9° from [101], with a harmonic mean of 9.22.", "The mean plasma frequency is 5.56 eV for the majority spin and 2.74 eV for the minority spin, which add in squares. In these sums the two spins have 0.13 and 0.44 states per eV and atom, with root-mean-square velocities of 10.4 and 2.77 × 10⁵ m/s. With one relaxation time, the current's spin polarisation is 61%, in favour of the majority spin."]}, "run_times": {"this_property": ["r²SCAN single point with band energies, 52 runs (7 atoms, 1,152 k-points, spin-polarised): from 21 s (bands at 476 k-points) to 42 s (bands at 497 k-points) on 16 vCPUs (AMD EPYC), summing to 23 min.", "BoltzTraP2, band interpolation and Boltzmann transport, 3 runs (7 atoms, 15 bands): from 26 s (264 irreducible k-points) to 41 s (1,815 irreducible k-points) on 4 vCPUs, summing to 1.7 min.", "BoltzTraP2, band interpolation and Boltzmann transport, 2 runs (7 atoms, 15 bands): 98 s (5,237 irreducible k-points) and 13 min (14,925 irreducible k-points) on 32 vCPUs (AMD EPYC).", "Together these used 14 vCPU-hours."]}}